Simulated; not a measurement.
{"formula": "CaScAu2Ga2", "space_group": "P-3m1", "property": "plasma frequency and Fermi velocity", "method": {"name": "r²SCAN", "program": "The DFT code and BoltzTraP2 26.3.1", "known_error": "In our tests on 28 metals, its plasma frequencies missed the measured ones by 13% in the median and were mostly too high, most of all in the magnets Fe and FeSn, at 1.7 and 2.6 times the measured."}, "notes": ["BoltzTraP2 interpolated the bands from 238 irreducible k-points. The sums over the Fermi surface are at 300 K, without spin–orbit coupling. The plasma frequency is Drude's, unscreened. All electrons are taken to have one mean free path λ, which isn't calculated. Correlations that make electrons heavier are left out."], "structure": {"cell": {"a": 4.47, "c": 6.997}, "sites": [["Ca", "1a", 0, 0, 0], ["Sc", "1b", 0, 0, 0.5], ["Au", "2d", "1/3", "2/3", 0.2937], ["Ga", "2d", "1/3", "2/3", 0.7094]], "relaxed_in": "r²SCAN", "starting_structure": "a calculated one from the Alexandria database"}, "values": {"plasma_frequency_eV": 4.74, "rms_fermi_velocity_1e5_m_per_s": 6.84, "resistivity_times_mean_free_path_1e-16_ohm_m2": 16.1, "lowest_plasma_frequency_eV": 4.41, "highest_plasma_frequency_eV": 4.89, "resistivity_times_mean_free_path_along_best_axis_1e-16_ohm_m2": 15.7, "resistivity_times_mean_free_path_along_worst_axis_1e-16_ohm_m2": 16.8}, "ground_state": {"method": "r²SCAN", "program": "dft", "energy_above_hull_meV_per_atom": 0, "magnetic_order": "none"}, "notes_on_the_results": {"notes": ["The plasma frequency is 4.89 eV in the ab plane and 4.41 along c, with a root mean square of 4.74. On their own k-mesh, these sums have 0.37 states per eV and atom at the Fermi level.", "The resistivity times λ is 15.7 × 10⁻¹⁶ Ω m² in the ab plane and 16.8 along c, with a harmonic mean of 16.1."]}, "run_times": {"this_property": ["r²SCAN single point with band energies, 2 runs (6 atoms, 450 k-points): 16 s (bands at 82 k-points) and 23 s (bands at 238 k-points) on 4 vCPUs (AMD EPYC).", "r²SCAN single point with band energies (6 atoms, 450 k-points, bands at 320 k-points): 10 s on 16 vCPUs (AMD EPYC).", "BoltzTraP2, band interpolation and Boltzmann transport, 2 runs (6 atoms, 5 bands): 10 s (238 irreducible k-points) and 14 s (82 irreducible k-points) on 4 vCPUs (AMD EPYC).", "Together these used 6.9 vCPU-minutes."]}}